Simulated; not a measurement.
{"formula": "Ba2YF8", "space_group": "C2/m", "property": "plasma frequency and Fermi velocity", "method": {"name": "r²SCAN", "program": "The DFT code and BoltzTraP2 26.3.1", "known_error": "In our tests on 28 metals, its plasma frequencies missed the measured ones by 13% in the median and were mostly too high, most of all in the magnets Fe and FeSn, at 1.7 and 2.6 times the measured."}, "notes": ["BoltzTraP2 interpolated the bands from 2666 irreducible k-points. The sums over the Fermi surface are at 300 K, without spin–orbit coupling. The plasma frequency is Drude's, unscreened. All electrons are taken to have one mean free path λ, which isn't calculated. Correlations that make electrons heavier are left out.", "These are the figures of the magnetic order that is given, and can change much with that order.", "The remaining notes are on the crystal's structure and ground state.", "r²SCAN can give a metal moments that are too large, or that the real one lacks, and can choose the wrong order."], "caution": "The crystal's structure or ground state is in some doubt; see the notes after the results.", "structure": {"cell": {"a": 14.59, "b": 4.278, "c": 5.847, "beta": 113.98}, "sites": [["Ba", "4i", 0.3325, 0, 0.3206], ["Y", "2a", 0, 0, 0], ["F", "4i", 0.1089, 0, 0.3928], ["F", "4i", 0.1387, 0, 0.9333], ["F", "4i", 0.287, 0, 0.7319], ["F", "4i", 0.4942, 0, 0.2053]], "relaxed_in": "r²SCAN", "starting_structure": "a calculated one from the Alexandria database"}, "values": {"plasma_frequency_eV": 0.65, "rms_fermi_velocity_1e5_m_per_s": 0.56, "resistivity_times_mean_free_path_1e-16_ohm_m2": 77.6, "lowest_plasma_frequency_eV": 0.33, "highest_plasma_frequency_eV": 0.98, "resistivity_times_mean_free_path_along_best_axis_1e-16_ohm_m2": 38.5, "resistivity_times_mean_free_path_along_worst_axis_1e-16_ohm_m2": 194, "spin_polarisation_of_current_percent": -100}, "ground_state": {"method": "r²SCAN", "program": "dft", "energy_above_hull_meV_per_atom": 94, "magnetic_order": "ferromagnetic", "kind_of_order_is_decided_in_this_method": false}, "notes_on_the_results": {"notes": ["The plasma frequency is 0.98 eV at 29° from the normal to the bc plane, 0.43 along b and 0.33 at 20° from [10−1], with a root mean square of 0.65.", "The resistivity times λ is 38.5 × 10⁻¹⁶ Ω m² at 31° from the normal to the bc plane, 133 along b and 194 at 18° from [10−1], with a harmonic mean of 77.6.", "The mean plasma frequency is 0.00 eV for the majority spin and 0.65 eV for the minority spin, which add in squares. In these sums the two spins have 0.00 and 0.78 states per eV and atom. With one relaxation time, the current's spin polarisation is 100%, in favour of the minority spin.", "The remaining notes are on the crystal's structure and ground state.", "The magnetic order is undecided, since the lowest states are too close to rank with confidence.", "The ground state's Fermi level lies about 0.2 eV below a gap of about 8.0 eV, with 1 hole between them for every 11 atoms. The crystal's carriers and moments are those of holes in its anions' p bands. A functional without exact exchange spreads such holes too far, and so can a hybrid on the same symmetric structure. A real crystal would probably trap them, on single anions or in bonds between two, and not be a magnetic metal."]}, "run_times": {"this_property": ["r²SCAN single point with band energies, 11 runs (11 atoms, 576 k-points, spin-polarised): from 28 s (bands at 320 k-points) to 39 s (bands at 667 k-points) on 16 vCPUs (AMD EPYC), summing to 5.9 min.", "BoltzTraP2, band interpolation and Boltzmann transport, 4 runs (11 atoms, 9 bands): from 4 s (137 irreducible k-points) to 35 s (2,666 irreducible k-points) on 4 vCPUs (Intel Xeon), summing to 50 s.", "Together these used 97 vCPU-minutes."]}}